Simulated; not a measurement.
{"formula": "InTe", "space_group": "Fm-3m", "property": "electron–phonon coupling and superconductivity", "method": {"name": "Harmonic phonons and their coupling to the electrons by linear response in PBEsol, with spin–orbit coupling, and then the isotropic Eliashberg equations, with an assumed μ* of 0.13, the conventional value (arXiv:cond-mat/9604124), which we take at the phonons' root mean square energy", "program": "dft", "known_error": "In our tests on 11 heavy superconductors it gave 0.4 to 3.4 times the measured transition temperatures, and typically 0.8 times."}, "notes": ["The mesh of phonons stands for a supercell 17 Å wide. The electrons' smearing of 0.4 eV, with which the phonons were calculated, can hide a weak charge-density wave. For the sums over the Fermi surface, the phonons and their coupling were interpolated onto a much denser mesh.", "Our own script gets the gap at 0 K, which is Δ and not 2Δ, from the isotropic transition by Mitrović's fit, the coherence length from that gap, and the penetration depth from λ and the plasma energy, as means over directions for a crystal without defects.", "It's in PBEsol since the DFT code's linear response in r²SCAN doesn't take spin–orbit coupling.", "The remaining notes are on the crystal's structure and ground state.", "The measured crystal that matches it was made under high pressure, and may be only metastable at normal pressure.", "A real form can lie above another if it is made at high pressure or temperature. DFT can also misrank two forms, as r²SCAN puts rutile above anatase, and hcp Co above bcc."], "caution": "Some of these results are doubtful; see the notes after them.", "structure": {"cell": {"a": 6.19}, "sites": [["In", "4a", 0, 0, 0], ["Te", "4b", 0.5, 0.5, 0.5]], "relaxed_in": "r²SCAN+rVV10", "starting_structure": "a measured one from the Crystallography Open Database"}, "values": {"electron_phonon_coupling_lambda": 0.64, "lambda_by_the_element_that_moves": {"In": 0.31, "Te": 0.33}, "three_lowest_branches_share_of_lambda_percent": 60, "most_strongly_coupled_share_of_the_zone_that_gives_half_of_lambda_percent": 42, "superconducting_temperature_K": 1.8, "superconducting_temperature_at_other_mu_star_K": {"0.10": 2.6, "0.16": 1.2}, "superconducting_temperature_anisotropic_K": 1.9, "superconducting_temperature_by_mcmillans_formula_K": 2.0, "superconducting_temperature_by_allen_and_dynes_formula_K": 2.1, "superconducting_gap_meV": 0.28, "gap_spread_percent": 27, "london_penetration_depth_nm": 37, "coherence_length_nm": 500, "sommerfeld_coefficient_with_phonon_enhancement_mJ_per_K2_per_mol_of_formula_units": 3.3, "states_of_both_spins_at_fermi_level_per_eV_per_atom": 0.43, "plasma_energy_eV": 6.8, "root_mean_square_fermi_speed_1e6_m_per_s": 1.11, "coupling_weighted_logarithmic_mean_phonon_energy_meV": 8.4, "coupling_weighted_root_mean_square_phonon_energy_meV": 9.8, "lambda_times_mean_square_phonon_energy_meV2": 62, "phonon_energy_below_which_half_of_lambda_lies_meV": 10, "highest_phonon_energy_meV": 15}, "measured": ["The measured electron–phonon coupling is 0.63, by McMillan's formula, on a polycrystal (Kriener et al., arXiv:2206.03705, 2022).", "The measured superconducting critical temperature is 3.51 K, by magnetisation, on a polycrystal (Kriener et al., arXiv:2206.03705, 2022).", "The coupling isn't measured directly. It is fitted to a tunnelling spectrum, or worked out from the critical temperature with an assumed Coulomb repulsion.", "Measured: electron–phonon coupling constant 0.63 (cubic rocksalt, by McMillan's formula, specific heat with McMillan formula).", "Measured: superconducting temperature 3.5 K (NaCl type, high-pressure phase, approximate)."], "ground_state": {"method": "r²SCAN+rVV10", "program": "dft", "energy_above_hull_meV_per_atom": 48, "magnetic_order": "none"}, "notes_on_the_results": {"notes": ["The values aren't for the structure given, but for the one to which it relaxes again in PBEsol without dispersion forces or spin–orbit coupling, where its volume is 1.4% smaller.", "The anisotropic transition temperature is from equations that let the gap vary over the Fermi surface, and follow the density of states away from the Fermi level. At a quarter of that temperature, the middle 90% of the states at the Fermi level have gaps of 0.23 to 0.31 meV, a spread of 27% of their mean.", "With an eighth of the points on the mesh for the Fermi surface, λ comes out 4% higher, and the transition 0.3 K higher. The full mesh's density of states is within 3% of the converged one. There were 2 runs, in which the phonons' mesh, the k-points and the Fermi surface's mesh stood for supercells of the following widths. At 13, 39 and 96 Å, the softest phonons depended much on their interpolation, and λ was 0.66. The run at 17, 35 and 113 Å gave this result.", "The remaining notes are on the crystal's structure and ground state.", "The crystal lies 48 meV per atom above another structure of this formula, one built by analogy with a form of InSe, in space group R3m."]}, "run_times": {"this_property": ["PBEsol single point (2 atoms, 6×6×6 k-mesh): 4 s on 4 vCPUs (AMD EPYC).", "PBEsol relaxation, 2 runs (2 atoms, 4 steps): 6 s (12×12×12 k-mesh) and 7 s (15×15×15 k-mesh) on 4 vCPUs (AMD EPYC).", "PBEsol+SOC DFPT electron–phonon coupling with its ground state, Boltzmann resistivity and Eliashberg equations (2 atoms, 9×9×9 k-mesh, 3×3×3 q-mesh, 22×22×22 fine k- and q-mesh): 5.3 min on 16 vCPUs (AMD EPYC).", "PBEsol+SOC DFPT electron–phonon coupling with its ground state, Boltzmann resistivity and Eliashberg equations (2 atoms, 8×8×8 k-mesh, 4×4×4 q-mesh, 26×26×26 fine k- and q-mesh): 6.8 min on 60 vCPUs (Intel Xeon).", "Together these used 8.3 vCPU-hours."]}}